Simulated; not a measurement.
{"formula": "Mg14CrZn", "space_group": "Amm2", "property": "electric field gradients and quadrupole couplings", "method": {"name": "r²SCAN", "program": "dft", "known_error": "In our tests on 74 crystals, none a known magnet or with a U, 83 quadrupole couplings lay typically 10% from the measured ones, but small ones can be far off, and in four salts with nearly degenerate d orbitals Fe's Mössbauer splittings were mostly 1.6 to 3 times too large."}, "notes": ["The gradients are for atoms at rest. Vzz is the tensor's principal value of largest size. A coupling is the size of eQVzz/h, for the isotope's tabulated quadrupole moment Q (Stone, IAEA, INDC(NDS)-0833, 2021). A site's number counts its element's sites in the structure's order.", "The remaining notes are on the crystal's structure and ground state.", "r²SCAN puts the magnetic metals Cr, Fe and Co too low in energy beside many of their compounds, so one that has been made can seem unstable, most of all where that element is among its competing phases.", "r²SCAN can give a metal moments that are too large, or that the real one lacks, and can choose the wrong order."], "caution": "Some of these results are doubtful; see the notes after them.", "values": {"sites": {"Mg1": {"Vzz_1e21_V_per_m2": 0.14, "asymmetry": 0.83, "isotope": "25Mg", "quadrupole_coupling_size_MHz": 0.685, "highest_NQR_line_MHz": 0.186}, "Mg2": {"Vzz_1e21_V_per_m2": 0.05, "asymmetry": 0.33, "isotope": "25Mg", "quadrupole_coupling_size_MHz": 0.244, "highest_NQR_line_MHz": 0.072}, "Mg3": {"Vzz_1e21_V_per_m2": -0.23, "asymmetry": 0.2, "isotope": "25Mg", "quadrupole_coupling_size_MHz": 1.09, "highest_NQR_line_MHz": 0.325}, "Mg4": {"Vzz_1e21_V_per_m2": 0.13, "asymmetry": 0.58, "isotope": "25Mg", "quadrupole_coupling_size_MHz": 0.602, "highest_NQR_line_MHz": 0.171}, "Mg5": {"Vzz_1e21_V_per_m2": -0.16, "asymmetry": 0.13, "isotope": "25Mg", "quadrupole_coupling_size_MHz": 0.789, "highest_NQR_line_MHz": 0.236}, "Mg6": {"Vzz_1e21_V_per_m2": -0.52, "asymmetry": 0.65, "isotope": "25Mg", "quadrupole_coupling_size_MHz": 2.5, "highest_NQR_line_MHz": 0.701}, "Mg7": {"Vzz_1e21_V_per_m2": -0.29, "asymmetry": 0.38, "isotope": "25Mg", "quadrupole_coupling_size_MHz": 1.4, "highest_NQR_line_MHz": 0.408}, "Cr": {"Vzz_1e21_V_per_m2": 0.48, "asymmetry": 0.77, "isotope": "53Cr", "quadrupole_coupling_size_MHz": 1.74, "highest_NQR_line_MHz": 0.95}, "Zn": {"Vzz_1e21_V_per_m2": -1.3, "asymmetry": 0.14, "Vzz_axis": "along b (towards a neighbouring Cr)", "isotope": "67Zn", "quadrupole_coupling_size_MHz": 3.85, "highest_NQR_line_MHz": 1.15}}}, "structure": {"cell": {"a": 10.092, "b": 6.252, "c": 10.834}, "sites": [["Mg", "2a", 0, 0, 0], ["Mg", "2a", 0, 0, 0.5007], ["Mg", "4c", 0.2513, 0, 0.1662], ["Mg", "4c", 0.2539, 0, 0.6666], ["Mg", "4d", 0, 0.2495, 0.7525], ["Mg", "4e", 0.5, 0.2482, 0.2469], ["Mg", "8f", 0.262, 0.2505, 0.9203], ["Cr", "2b", 0.5, 0, 0.0014], ["Zn", "2b", 0.5, 0, 0.5013]], "relaxed_in": "r²SCAN", "starting_structure": "a calculated one from the Alexandria database"}, "ground_state": {"method": "r²SCAN", "program": "dft", "energy_above_hull_meV_per_atom": 51, "magnetic_order": "antiferromagnetic"}, "notes_on_the_results": {"notes": ["At Zn, a coarser mesh of k-points changes the gradient by 7%.", "At Mg1, Mg2, Mg3, Mg4, Mg5, Mg6, Mg7 and Cr, a coarser mesh of k-points may change the gradient by up to a quarter, or by 0.04 × 10²¹ V/m² where it is small.", "The gradients are those of the magnetic state, whose order, uneven filling of the orbitals or slight distortion can give a site a gradient or an asymmetry that the structure's symmetry forbids. Where it makes a site's atoms differ, the largest is given. Vzz runs from −0.16 to −0.09 at Mg5, from −0.52 to −0.48 at Mg6 and from −0.29 to −0.27 at Mg7. An NQR line leaves out the hyperfine field of that order, which would split it.", "Where the asymmetry is near 1, Vzz's sign and axis say little.", "The remaining notes are on the crystal's structure and ground state.", "In its magnetic order, a distortion strains the crystal by up to 0.2%, which is averaged out in the structure that is given."]}, "run_times": {"this_property": ["r²SCAN single point with electric field gradients, 2 runs (32 atoms, spin-polarised): 2.1 min (90 k-points) and 2.7 min (144 k-points) on 16 vCPUs (Intel Xeon)."]}}